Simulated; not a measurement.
{"material": "amorphous SiO₂/largely crystalline HfO₂ with an oxide layer of 75% Ca and 25% Ra", "family": "dipole layers between amorphous silica and largely crystalline hafnia", "design": {"dopant": "Ca", "codopant": "Ra", "share": 25}, "added_cations_1e14_per_cm2": {"Ca": 5.44, "Ra": 1.81}, "method": "Learned potentials made this structure. NEP89 quenched the two films, and PET-MAD relaxed them, and then, with every mass set to 25 u, melted the middle of the stack at 5000 K, held it at 3200 K for 4.5 ps, cooled it to 1400 K in 9 ps and then to 100 K, and relaxed it. r²SCAN at 500 eV (PAW, Γ point, dipole correction) then relaxed it for up to 12 steps, towards 0.12 eV/Å. Atoms tagged 0 stayed where the potentials put them, and those tagged 2 moved as one body. The undoped stacks' and crystalline oxides' values were calculated beforehand in the DFT code, with the same PAW files. A threshold shift is the vacuum step of a blank, which is the same stack with a layer of HfO₂, less this stack's.", "check_against_measurements": "This method missed its check: for six elements, differences between mean shifts were 0.32 V off, where 0.25 was allowed and predicting no change gives 0.44. That supports a large change's direction, and not its size. The other quantities are unchecked. No measured shift was compared for Ca. No measured shift was compared for Ra.", "limits": "There is no silicon channel, gate metal or fixed charge, and the layer was put at the interface by hand. The potentials have no explicit long-range electrostatics. PET-MAD's energies favour large dipoles more than r²SCAN's do, so it probably exaggerates differences between layers. The slab's free faces can set its gap. The melt's height is fixed by an assumed volume for each oxide, which the added thickness mostly repeats.", "note": "This is one small glass. Its step scatters from glass to glass by 0.6 to 1.2 V, depending on the layer, so only the mean of many is a prediction. A state's shares are as the DFT code divides it among the atoms, and another division would give other shares.", "zero_of_the_shifts": "The blank only adds HfO₂ to HfO₂, which should shift nothing, yet its vacuum step lies 0.26 ± 0.05 V from that of the stack with no layer, for an unknown cause. So the zero of these shifts is unsure by about that much, and those from the blank were mostly more negative than the measured ones.", "threshold_shift_of_all_cells_V": {"mean": -1.107, "standard_error": 0.083, "cells": 127, "mean_from_the_stack_with_no_layer": -0.846}, "r2SCAN": {"vacuum_step_hafnia_less_silica_eV": -0.617, "slab_gap_eV": 4.062, "highest_filled_state_shares": {"O": 0.94, "Si": 0.0, "Hf": 0.03, "Ca": 0.03, "Ra": 0.0}, "lowest_empty_state_shares": {"O": 0.4, "Si": 0.0, "Hf": 0.59, "Ca": 0.01, "Ra": 0.0}, "threshold_shift_V": -0.554, "largest_force_left_eV_per_angstrom": 0.04, "dopants": {"Ca": {"effective_coordination_number": 4.72, "oxygen_bond_angstrom": 2.332, "share_of_its_oxygens_on_Si": 0.32, "share_of_its_oxygens_on_Hf": 0.77}, "Ra": {"effective_coordination_number": 6.72, "oxygen_bond_angstrom": 2.806, "share_of_its_oxygens_on_Si": 0.27, "share_of_its_oxygens_on_Hf": 0.8}}, "Si_O_Si_bridges": 45, "oxygens_on_one_Si": 6, "O_O_bonds": 0}, "structure_from_the_learned_potentials": {"cell_angstrom": [10.5, 10.5, 29.0], "elements": "O O O O O Si Si O O O O O O O Si O O Si O O O Si Si Si Si O O Si O O O Si O Si O O O O O O O Si O O O Si O Si O O Si Si O O Si O Si O O Si Si O O O Si O Si O O Si O Si Hf Hf Hf Hf Hf O O O O Hf O O Hf O Hf Hf Hf O O O O Hf O Hf O O O O O O O O O O O O O O O Hf Hf O Hf O Hf O O O Hf O Hf O O O O Hf O Hf O Hf Hf Hf O O O O O O O O O Hf Ca O Ra Ra Ca O O O Ca O O Ca O Ca O Ca", "tags": "1110111100111110000111101000101100000110110110000100000100101100011000012121212121222121221112221112222122112112122122121111221111112122122122111111111111111111", "positions_angstrom": [[5.494, 0.271, 14.005], [2.368, 8.108, 10.709], [2.139, 4.732, 10.103], [6.349, 4.383, 5.788], [6.944, 8.976, 9.339], [3.463, 7.758, 11.878], [1.755, 3.921, 11.478], [4.582, 6.846, 11.161], [3.03, 7.819, 6.14], [0.044, 4.913, 8.518], [10.35, 0.151, 10.144], [8.123, 3.48, 12.11], [8.3, 9.962, 11.65], [6.335, 5.147, 11.638], [4.146, 10.324, 13.255], [4.617, 9.996, 6.308], [5.6, 1.878, 5.794], [1.66, 4.864, 8.574], [2.139, 3.711, 7.542], [2.642, 4.248, 12.714], [7.211, 7.624, 11.539], [6.574, 3.55, 11.57], [2.486, 9.096, 9.425], [7.954, 4.515, 6.052], [6.119, 6.529, 10.897], [3.749, 8.804, 8.489], [10.024, 2.492, 7.474], [2.183, 3.877, 5.921], [6.481, 2.963, 10.052], [4.959, 3.397, 7.867], [4.367, 9.065, 12.274], [9.529, 3.066, 11.446], [3.728, 3.622, 5.491], [8.817, 10.15, 6.188], [9.662, 0.844, 5.456], [1.021, 2.878, 5.326], [1.15, 9.013, 8.486], [5.718, 2.913, 12.729], [6.44, 6.436, 9.321], [2.187, 6.271, 7.979], [0.145, 4.168, 11.826], [2.984, 1.364, 10.873], [5.723, 0.973, 8.266], [9.385, 8.372, 9.884], [2.619, 0.078, 10.007], [6.803, 7.678, 8.339], [1.872, 5.429, 5.513], [10.202, 9.527, 8.97], [5.679, 7.827, 7.17], [3.428, 0.979, 12.379], [5.149, 3.364, 6.239], [10.038, 2.383, 5.846], [9.385, 9.998, 7.689], [8.171, 4.303, 7.667], [5.798, 0.552, 6.684], [4.114, 2.152, 10.054], [9.48, 3.697, 8.415], [8.848, 3.365, 5.306], [9.765, 1.624, 12.186], [4.233, 8.568, 6.975], [7.96, 8.762, 10.599], [9.275, 3.021, 9.858], [7.244, 10.468, 6.305], [8.555, 5.945, 5.535], [9.135, 7.288, 6.255], [1.718, 2.344, 11.011], [5.341, 2.357, 9.049], [8.223, 7.359, 7.614], [0.26, 7.228, 6.432], [1.817, 6.752, 6.468], [8.934, 8.699, 5.453], [9.89, 0.063, 11.717], [0.949, 1.38, 23.258], [6.795, 4.952, 19.534], [3.544, 3.131, 22.173], [2.987, 4.91, 19.487], [8.792, 6.63, 22.15], [2.959, 3.904, 17.668], [2.427, 4.879, 21.878], [3.267, 2.984, 20.072], [7.672, 4.881, 21.865], [4.999, 3.687, 17.364], [4.914, 3.135, 23.647], [7.356, 10.125, 23.683], [6.208, 1.379, 23.269], [0.929, 7.998, 15.507], [3.544, 6.632, 22.17], [8.074, 10.094, 16.966], [8.79, 10.13, 22.149], [2.101, 3.128, 23.694], [8.764, 3.336, 19.982], [6.203, 0.18, 16.532], [9.837, 5.724, 17.347], [6.209, 4.88, 23.267], [10.159, 3.13, 23.625], [0.953, 4.878, 23.26], [6.943, 4.874, 17.547], [9.685, 8.898, 17.646], [4.89, 2.565, 15.554], [4.954, 1.387, 21.688], [4.954, 8.381, 21.686], [7.358, 6.63, 23.681], [2.099, 6.631, 23.687], [3.801, 10.134, 20.006], [7.673, 8.38, 21.862], [10.201, 1.384, 21.668], [5.51, 7.5, 15.043], [7.582, 7.926, 16.753], [10.202, 8.384, 21.67], [6.127, 2.947, 19.226], [2.303, 0.985, 16.544], [6.21, 8.378, 23.265], [9.622, 7.336, 16.254], [7.357, 3.132, 23.683], [0.953, 8.381, 23.258], [3.531, 6.865, 20.112], [3.542, 10.134, 22.17], [4.913, 10.134, 23.642], [3.219, 9.979, 14.582], [2.098, 10.131, 23.691], [2.237, 2.002, 18.29], [8.646, 6.174, 19.959], [5.364, 1.104, 19.639], [8.974, 10.253, 20.087], [10.16, 6.632, 23.624], [4.913, 6.632, 23.646], [4.844, 5.148, 18.806], [4.846, 8.353, 19.478], [4.785, 5.201, 16.027], [4.378, 0.713, 15.969], [1.24, 5.845, 19.385], [10.069, 4.883, 19.125], [8.79, 3.131, 22.15], [9.728, 1.506, 19.416], [2.426, 1.383, 21.875], [10.201, 4.879, 21.672], [4.337, 7.986, 17.553], [2.428, 8.384, 21.877], [4.952, 4.885, 21.687], [4.332, 1.553, 17.958], [10.157, 10.136, 23.624], [7.672, 1.38, 21.872], [1.045, 0.668, 19.146], [5.868, 6.762, 16.847], [7.234, 8.452, 14.09], [6.321, 9.901, 19.244], [7.459, 2.013, 14.498], [1.221, 8.626, 19.29], [8.148, 8.298, 19.4], [8.817, 1.282, 17.668], [2.706, 7.185, 13.151], [8.762, 10.2, 15.163], [3.261, 7.681, 15.308], [0.236, 9.715, 12.766], [0.548, 3.123, 18.698], [0.821, 10.246, 15.104], [9.031, 7.115, 14.38], [0.411, 7.449, 13.208], [6.331, 7.032, 19.22], [4.374, 4.274, 13.942]]}, "structure_after_r2SCAN": {"cell_angstrom": [10.5, 10.5, 29.0], "elements": "O O O O O Si Si O O O O O O O Si O O Si O O O Si Si Si Si O O Si O O O Si O Si O O O O O O O Si O O O Si O Si O O Si Si O O Si O Si O O Si Si O O O Si O Si O O Si O Si Hf Hf Hf Hf Hf O O O O Hf O O Hf O Hf Hf Hf O O O O Hf O Hf O O O O O O O O O O O O O O O Hf Hf O Hf O Hf O O O Hf O Hf O O O O Hf O Hf O Hf Hf Hf O O O O O O O O O Hf Ca O Ra Ra Ca O O O Ca O O Ca O Ca O Ca", "tags": "1110111100111110000111101000101100000110110110000100000100101100011000012121212121222121221112221112222122112112122122121111221111112122122122111111111111111111", "positions_angstrom": [[5.502, 0.221, 13.89], [2.335, 8.078, 10.655], [2.153, 4.734, 10.091], [6.349, 4.383, 5.788], [6.951, 8.992, 9.306], [3.439, 7.721, 11.812], [1.744, 3.914, 11.452], [4.552, 6.794, 11.107], [3.03, 7.819, 6.14], [0.044, 4.913, 8.518], [10.332, 0.184, 10.102], [8.128, 3.506, 12.101], [8.293, 9.991, 11.604], [6.356, 5.147, 11.594], [4.145, 10.284, 13.161], [4.617, 9.996, 6.308], [5.6, 1.878, 5.794], [1.66, 4.864, 8.574], [2.139, 3.711, 7.542], [2.612, 4.229, 12.697], [7.166, 7.652, 11.496], [6.586, 3.55, 11.54], [2.482, 9.102, 9.414], [7.954, 4.515, 6.052], [6.102, 6.526, 10.875], [3.749, 8.804, 8.489], [10.024, 2.492, 7.474], [2.183, 3.877, 5.921], [6.503, 2.95, 10.024], [4.959, 3.397, 7.867], [4.336, 9.043, 12.152], [9.519, 3.08, 11.428], [3.728, 3.622, 5.491], [8.817, 10.15, 6.188], [9.662, 0.844, 5.456], [1.021, 2.878, 5.326], [1.15, 9.013, 8.486], [5.711, 2.897, 12.663], [6.433, 6.436, 9.298], [2.187, 6.271, 7.979], [0.139, 4.188, 11.769], [2.974, 1.373, 10.838], [5.723, 0.973, 8.266], [9.385, 8.375, 9.884], [2.613, 0.086, 9.971], [6.803, 7.678, 8.339], [1.872, 5.429, 5.513], [10.202, 9.527, 8.97], [5.679, 7.827, 7.17], [3.423, 0.972, 12.33], [5.149, 3.364, 6.239], [10.038, 2.383, 5.846], [9.385, 9.998, 7.689], [8.171, 4.303, 7.667], [5.798, 0.552, 6.684], [4.098, 2.172, 10.024], [9.48, 3.697, 8.415], [8.848, 3.365, 5.306], [9.761, 1.644, 12.169], [4.233, 8.568, 6.975], [7.95, 8.777, 10.58], [9.262, 3.011, 9.843], [7.244, 10.468, 6.305], [8.555, 5.945, 5.535], [9.135, 7.288, 6.255], [1.702, 2.346, 10.966], [5.344, 2.358, 9.049], [8.223, 7.359, 7.614], [0.26, 7.228, 6.432], [1.817, 6.752, 6.468], [8.934, 8.699, 5.453], [9.876, 0.096, 11.675], [0.879, 1.406, 23.035], [6.743, 4.954, 19.369], [3.473, 3.156, 21.95], [2.906, 4.943, 19.264], [8.722, 6.656, 21.926], [2.909, 3.923, 17.458], [2.357, 4.905, 21.654], [3.175, 3.012, 19.856], [7.602, 4.907, 21.642], [4.955, 3.678, 17.222], [4.844, 3.16, 23.423], [7.286, 10.15, 23.46], [6.138, 1.404, 23.046], [0.874, 8.002, 15.341], [3.474, 6.658, 21.947], [8.06, 10.108, 16.815], [8.72, 10.156, 21.926], [2.031, 3.154, 23.471], [8.698, 3.368, 19.763], [6.16, 0.144, 16.432], [9.749, 5.661, 17.021], [6.139, 4.906, 23.043], [10.088, 3.156, 23.402], [0.883, 4.903, 23.036], [6.903, 4.879, 17.392], [9.636, 8.893, 17.454], [4.919, 2.564, 15.425], [4.884, 1.412, 21.464], [4.884, 8.406, 21.463], [7.287, 6.656, 23.457], [2.029, 6.656, 23.463], [3.736, 10.155, 19.789], [7.603, 8.405, 21.639], [10.131, 1.409, 21.445], [5.448, 7.492, 14.876], [7.527, 7.938, 16.563], [10.131, 8.41, 21.447], [6.066, 2.941, 19.05], [2.272, 1.043, 16.314], [6.14, 8.403, 23.041], [9.56, 7.349, 16.048], [7.287, 3.157, 23.459], [0.883, 8.407, 23.034], [3.45, 6.89, 19.892], [3.472, 10.159, 21.946], [4.843, 10.159, 23.418], [3.208, 9.924, 14.466], [2.028, 10.156, 23.467], [2.163, 2.028, 18.071], [8.597, 6.185, 19.725], [5.31, 1.091, 19.44], [8.884, 10.295, 19.852], [10.09, 6.657, 23.401], [4.843, 6.658, 23.423], [4.786, 5.141, 18.647], [4.792, 8.366, 19.28], [4.746, 5.207, 15.893], [4.372, 0.714, 15.814], [1.146, 5.858, 19.089], [9.985, 4.894, 18.822], [8.72, 3.157, 21.927], [9.677, 1.527, 19.192], [2.355, 1.408, 21.652], [10.131, 4.904, 21.449], [4.273, 7.994, 17.363], [2.358, 8.41, 21.653], [4.881, 4.911, 21.464], [4.269, 1.562, 17.78], [10.087, 10.162, 23.4], [7.602, 1.405, 21.648], [0.978, 0.697, 18.919], [5.822, 6.764, 16.68], [7.142, 8.571, 14.006], [6.27, 9.89, 19.08], [7.516, 2.107, 14.51], [1.213, 8.619, 19.096], [8.095, 8.306, 19.204], [8.761, 1.343, 17.437], [2.662, 7.15, 13.064], [8.727, 10.216, 15.009], [3.197, 7.64, 15.205], [0.257, 9.734, 12.673], [0.463, 3.143, 18.425], [0.793, 10.264, 14.966], [8.969, 7.186, 14.181], [0.375, 7.466, 13.072], [6.262, 7.037, 19.034], [4.385, 4.248, 13.858]]}, "run_times": ["melt and quench of 2 cells with the learned potential PET-MAD, 64 runs (160 atoms): 3,443 to 6,582 s each on 4 vCPUs (AMD EPYC, Intel Xeon).", "r²SCAN relaxation, 127 runs (160 atoms): 231 to 2,718 s each on 16 vCPUs (AMD EPYC, Intel Xeon).", "HSE06 single point, 4 runs (160 atoms): 812 to 946 s each on 16 vCPUs (Intel Xeon)."]}